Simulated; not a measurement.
{"material": "amorphous Si₄₇Al₃₅Zr₁₈ oxide", "family": "silicate glasses and oxynitrides", "design": {"base": "Si", "second": "Al", "second_percent": 35, "third": "Zr", "third_percent": 18, "fourth": null, "fourth_percent": 0, "nitrogen": 0}, "nominal_atomic_percent": {"Al": 12.39, "O": 64.6, "Si": 16.64, "Zr": 6.37}, "method": "One cell of this glass, which learned potentials quenched from the melt and DFT then relaxed. One cell's values scatter about the glass's. Springs kept the hot anions from pairing. So fast a quench leaves more disorder than a real glass has, and the composition may really crystallise or unmix. VASP then calculated the cells in r²SCAN+rVV10 at one k-point, without spin. A cell counts as relaxed if no force is over 0.15 eV/Å. A learned potential proposes how the ions follow a strain or a field, and directions in which it slides are pinned. That can leave one cell's modulus a fifth too high. The moduli are Voigt's averages, an upper bound. Neighbours are counted within 1.32 times the cation's usual distance to its three nearest anions, and their means are over the cations. The mean bond length averages each kind of bond's median. The formation energy is from the elements' crystals and molecules, whose runs had their own cutoff and k-meshes, with no correction. The electrons' responses are plain r²SCAN's. The spectrum is of independent electrons on a finer mesh, with the empty bands raised by HSE06's shift. Tauc's line is fitted where α is 30,000 to 200,000 per cm, and no gap is given where it ends well below the cells' lowest transitions. The index is at 633 nm, from ε∞ in a finite field, with that spectrum's dispersion.", "check_against_measurements": {"summary": "Against measurements on dense films and bulk glasses of oxides and oxynitrides, this method's mean error, and its root-mean-square error in a change, were: density 1% low and 5% (45 cases); Young's modulus 18% low and 21% (29 cases); index 1% high and 3% (34 cases); dielectric constant κ 3% low and 37% (76 cases); Tauc gap 13% low and 23% (31 cases, and 1 with no value). Over amorphous materials of all sorts, they were 1% high and 2% for 50 bond lengths, and 1% high and 13% for 53 coordination numbers. No formation energy or thermal conductivity was compared.", "properties": {"density": {"bar": "met", "least_change_taken_as_resolved": "12%"}, "Young's modulus": {"bar": "missed, with an error in a change of 21% (23% among films), against a bar of 11% and 64% for predicting no change", "least_change_taken_as_resolved": "26%"}, "refractive index": {"bar": "missed, with an error in a change of 4.1% among films, against a bar of 3.5% and 19% for predicting no change", "least_change_taken_as_resolved": "7%"}, "dielectric constant κ": {"bar": "missed, with an error in a change of 37% (45% among films), against a bar of 15% and 90% for predicting no change", "least_change_taken_as_resolved": "45%"}, "Tauc gap": {"bar": "missed, with an error in a change of 23%, against a bar of 9% and 39% for predicting no change", "least_change_taken_as_resolved": "26%"}, "mean bond length": {"bar": "missed, with an error in a change of 2.7% among films, against a bar of 2% and 22% for predicting no change", "least_change_taken_as_resolved": "4%"}, "mean coordination number": {"bar": "missed, with an error in a change of 13% (15% among films), against a bar of 10% and 69% for predicting no change", "least_change_taken_as_resolved": "17%"}}}, "atoms_in_the_cell": {"Al": 12, "O": 62, "Si": 16, "Zr": 6}, "density_g_per_cm3": 3.143, "youngs_modulus_gpa": 116.223, "mean_coordination": 4.559, "mean_bond_length_angstrom": 1.823, "formation_energy_ev_per_atom": -3.163, "static_dielectric_constant": 6.648, "refractive_index": 1.664, "tauc_gap_ev": 5.74, "bulk_modulus_gpa": 76.525, "shear_modulus_gpa": 46.606, "electronic_dielectric_constant": 2.721, "hse06_gap_between_levels_at_gamma_ev": 5.352, "failures": [], "structure_from_the_learned_potential": {"cubic_cell_side_angstrom": 10.719, "positions_angstrom": {"Al": [[0.232, 8.269, 8.052], [8.66, 8.333, 9.448], [8.787, 8.343, 3.913], [7.494, 2.204, 2.911], [5.801, 4.369, 4.042], [5.04, 1.735, 8.035], [4.392, 9.779, 9.563], [3.727, 2.156, 4.281], [6.775, 2.431, 5.492], [4.397, 7.059, 5.06], [0.821, 8.194, 5.065], [3.943, 0.136, 1.578]], "O": [[0.02, 2.117, 3.262], [1.723, 4.663, 7.433], [1.597, 7.127, 8.209], [8.77, 1.309, 9.571], [8.7, 7.211, 5.205], [2.202, 2.908, 4.547], [0.058, 0.281, 1.29], [0.946, 7.664, 0.697], [6.009, 1.243, 6.63], [2.653, 0.728, 0.265], [3.35, 6.319, 6.185], [10.411, 3.375, 5.508], [7.669, 10.071, 1.423], [4.455, 3.449, 0.068], [0.762, 6.659, 5.859], [7.101, 1.122, 4.263], [4.726, 3.409, 8.154], [0.096, 5.46, 1.701], [0.812, 4.864, 9.935], [3.735, 0.621, 8.609], [1.978, 2.628, 9.05], [5.087, 3.117, 5.014], [6.782, 5.478, 1.368], [1.214, 7.523, 3.211], [5.911, 8.068, 1.465], [5.097, 8.462, 5.809], [4.813, 4.216, 2.58], [7.169, 8.988, 3.7], [9.346, 0.233, 6.661], [8.089, 2.698, 6.688], [8.923, 4.572, 0.043], [8.024, 6.952, 10.215], [3.93, 5.62, 9.313], [7.696, 9.76, 9.29], [3.902, 1.858, 2.369], [5.118, 10.515, 0.264], [10.274, 3.378, 8.106], [0.628, 9.238, 6.659], [9.292, 7.608, 7.801], [7.001, 9.677, 6.666], [5.242, 10.24, 2.812], [8.71, 1.835, 1.739], [5.185, 8.739, 8.446], [2.651, 9.602, 2.013], [4.077, 0.592, 4.906], [3.432, 6.29, 1.136], [6.487, 4.79, 9.631], [6.276, 1.324, 9.16], [7.365, 3.583, 4.031], [1.183, 0.073, 9.108], [5.598, 6.053, 4.239], [0.167, 2.944, 0.799], [8.821, 5.173, 6.825], [6.887, 7.034, 7.185], [2.982, 8.777, 10.066], [3.877, 7.609, 3.44], [10.162, 9.376, 4.557], [9.488, 7.671, 2.455], [0.787, 0.912, 5.411], [6.307, 2.251, 1.554], [10.374, 8.847, 9.614], [2.277, 9.095, 4.702]], "Si": [[6.069, 8.447, 7.161], [2.577, 8.553, 3.239], [2.356, 1.111, 9.417], [4.927, 4.346, 9.435], [0.702, 2.379, 4.7], [10.469, 4.464, 0.462], [6.499, 9.344, 2.217], [9.403, 3.665, 6.749], [10.333, 1.747, 1.756], [8.428, 6.729, 6.689], [0.164, 7.057, 1.992], [1.919, 6.159, 6.862], [1.012, 3.844, 8.613], [4.834, 2.967, 1.547], [7.554, 5.495, 10.671], [10.554, 10.42, 5.828]], "Zr": [[5.758, 10.384, 4.956], [5.127, 6.4, 2.089], [7.863, 0.611, 7.906], [1.128, 9.783, 0.16], [7.359, 0.798, 0.082], [2.588, 6.794, 10.181]]}}, "structure_relaxed_by_dft": {"cubic_cell_side_angstrom": 10.69, "positions_angstrom": {"Al": [[0.235, 8.279, 8.049], [8.633, 8.316, 9.444], [8.749, 8.34, 3.886], [7.481, 2.186, 2.896], [5.803, 4.359, 4.027], [5.028, 1.722, 8.002], [4.393, 9.735, 9.552], [3.717, 2.161, 4.271], [6.765, 2.413, 5.474], [4.394, 7.036, 5.049], [0.781, 8.167, 5.042], [3.919, 0.144, 1.574]], "O": [[0.009, 2.131, 3.259], [1.719, 4.65, 7.413], [1.588, 7.123, 8.177], [8.78, 1.306, 9.539], [8.72, 7.23, 5.198], [2.203, 2.942, 4.531], [0.066, 0.264, 1.321], [0.937, 7.632, 0.696], [5.994, 1.219, 6.6], [2.642, 0.72, 0.261], [3.349, 6.291, 6.166], [10.381, 3.361, 5.507], [7.651, 10.053, 1.462], [4.449, 3.438, 0.051], [0.755, 6.623, 5.82], [7.09, 1.103, 4.244], [4.71, 3.395, 8.104], [0.108, 5.425, 1.725], [0.832, 4.857, 9.918], [3.745, 0.597, 8.594], [1.976, 2.608, 9.014], [5.088, 3.105, 4.999], [6.752, 5.447, 1.361], [1.201, 7.509, 3.212], [5.856, 8.054, 1.429], [5.075, 8.442, 5.808], [4.793, 4.205, 2.58], [7.108, 8.933, 3.695], [9.306, 0.312, 6.577], [8.042, 2.716, 6.691], [8.916, 4.56, 0.041], [8.001, 6.93, 10.193], [3.937, 5.613, 9.274], [7.673, 9.747, 9.299], [3.877, 1.855, 2.36], [5.11, 10.496, 0.273], [10.239, 3.368, 8.106], [0.57, 9.215, 6.624], [9.268, 7.61, 7.799], [7.003, 9.638, 6.668], [5.201, 10.215, 2.812], [8.69, 1.832, 1.713], [5.19, 8.692, 8.447], [2.63, 9.588, 2.021], [4.044, 0.592, 4.899], [3.385, 6.252, 1.152], [6.49, 4.766, 9.58], [6.274, 1.354, 9.131], [7.36, 3.565, 4.019], [1.186, 0.04, 9.065], [5.597, 6.041, 4.226], [0.191, 2.923, 0.789], [8.83, 5.176, 6.81], [6.872, 6.991, 7.143], [2.98, 8.741, 10.056], [3.867, 7.596, 3.437], [10.124, 9.388, 4.502], [9.449, 7.643, 2.442], [0.824, 0.916, 5.378], [6.288, 2.239, 1.553], [10.339, 8.831, 9.615], [2.251, 9.072, 4.714]], "Si": [[6.059, 8.408, 7.151], [2.565, 8.541, 3.249], [2.354, 1.091, 9.378], [4.927, 4.328, 9.389], [0.711, 2.391, 4.688], [10.458, 4.447, 0.471], [6.453, 9.316, 2.207], [9.374, 3.658, 6.748], [10.31, 1.741, 1.753], [8.428, 6.726, 6.673], [0.16, 7.028, 1.994], [1.91, 6.146, 6.835], [1.014, 3.83, 8.594], [4.818, 2.961, 1.536], [7.539, 5.468, 10.64], [10.519, 10.422, 5.782]], "Zr": [[5.728, 10.35, 4.946], [5.096, 6.382, 2.081], [7.849, 0.617, 7.883], [1.126, 9.745, 0.176], [7.361, 0.788, 0.08], [2.577, 6.751, 10.151]]}}, "run_times": ["melt and quench on the learned potential PET-MAD-S 1.6 (with VASP's single points, to correct its pressure), 6 runs (96 to 99 atoms): 3,388 to 10,844 s each on 4 vCPUs (AMD EPYC, Intel Xeon).", "r²SCAN+rVV10 relaxation in VASP, 6 runs (96 to 99 atoms): 220 to 508 s each on 16 vCPUs (AMD EPYC).", "r²SCAN response to a field in VASP, 4 runs (96 to 99 atoms): 1,284 to 1,546 s each on 16 vCPUs (AMD EPYC).", "r²SCAN response to a field in VASP (again, by damped steps, as the Born charges had missed their sum rule) (99 atoms): 1,383 s on 16 vCPUs (Intel Xeon).", "r²SCAN+rVV10 force constants in VASP, 4 runs (96 to 99 atoms): 355 to 694 s each on 16 vCPUs (Intel Xeon).", "r²SCAN+rVV10 elastic constants in VASP, 6 runs (96 to 99 atoms): 525 to 1,029 s each on 16 vCPUs (AMD EPYC, Intel Xeon).", "HSE06 levels in VASP, 4 runs (96 to 99 atoms): 134 to 406 s each on 16 vCPUs (AMD EPYC).", "r²SCAN optical spectrum in VASP, 4 runs (96 to 99 atoms): 478 to 665 s each on 16 vCPUs (AMD EPYC, Intel Xeon)."]}